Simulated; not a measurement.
{"formula": "LaIrPdAs2", "space_group": "P4/nmm", "property": "relaxed structure and formation energy", "method": {"name": "r²SCAN", "program": "dft", "known_error": "On compounds other than oxides and halides in our tests, it missed measured formation enthalpies by 0.06 eV per atom and volumes by 1.6% on average. Its competing phases and elements may have used any of our builds. Put on one zero, their energies agreed within 0.13 meV per atom in nine of ten, but about one magnetic run in fifty ended in another state."}, "notes": ["A learned potential took the relaxation's first steps, and DFT finished it. No distortion of lower symmetry was looked for, except any that an order of spins or orbitals brings, so the crystal may be unstable against one.", "The values with spin–orbit coupling rest on a further run, with no atom moved. All the others leave it out.", "The hull is built from a list of measured and predicted phases of these elements, in the same method. Most of those were relaxed by a learned potential and then loosely by DFT, which in a few left the potential's cell as it was.", "In our tests the cohesive energies of 22 transition metals missed by 0.4 eV per atom on average, and a compound carries its elements' errors in proportion.", "The states at the Fermi level are averaged over about 0.1 eV.", "A label such as As1 counts that element's sites, in the structure's order.", "Our list of phases has no other structure of this formula, so none was compared."], "values": {"formation_energy_eV_per_atom": -1.02, "energy_above_hull_meV_per_atom": 0, "cohesive_energy_eV_per_atom": 5.2, "band_gap_eV": 0.0, "states_at_fermi_level_per_eV_per_atom": 0.38, "unenhanced_sommerfeld_coefficient_mJ_per_K2_per_mol_of_atoms": 0.9, "density_g_per_cm3": 10.13, "volume_Å3_per_atom": 19.25, "magnetic_order": "none", "formation_energy_with_spin_orbit_eV_per_atom": -1.014, "band_gap_with_spin_orbit_eV": 0.0, "states_at_fermi_level_with_spin_orbit_per_eV_per_atom": 0.39, "dimensions_of_bonding": 3, "is_polar": false, "nearest_neighbours_Å": {"Ir–As": 2.46, "Pd–As": 2.61, "La–As": 3.29}, "neighbours": {"La": "8 As (4 at 3.29 and 4 at 3.32 Å), 4 Pd at 3.32 Å and 5 Ir (4 at 3.41 and 1 at 3.51 Å) [1 more As at 3.86 Å]", "Ir": "5 As at 2.46 Å and 5 La (4 at 3.41 and 1 at 3.51 Å) [distorted IrAs₅ square pyramid]", "Pd": "4 As at 2.61 Å, 4 Pd at 3.13 Å and 4 La at 3.32 Å [PdAs₄ tetrahedron, angles 106 to 116°]", "As1": "4 Ir at 2.46 Å and 4 La at 3.29 Å", "As2": "1 Ir at 2.46 Å, 4 Pd at 2.61 Å and 4 La at 3.32 Å"}, "shortest_distances_of_other_pairs_Å": {"Ir–Ir": 3.8}, "lowest_mixture_of_other_formulas": [{"formula": "LaPdAs", "space_group": "P6_3/mmc", "share_of_atoms": 0.6, "formation_energy_eV_per_atom": -1.398, "structure_is_from": "the Materials Project"}, {"formula": "IrAs2", "space_group": "P2_1/c", "share_of_atoms": 0.3, "formation_energy_eV_per_atom": -0.555, "structure_is_from": "the Materials Project"}, {"formula": "Ir", "share_of_atoms": 0.1}], "energy_above_that_mixture_meV_per_atom": -15}, "structure": {"origin_choice": 2, "cell": {"a": 4.426, "c": 9.829}, "sites": [["La", "2c", 0.25, 0.25, 0.2524], ["Ir", "2c", 0.25, 0.25, 0.6094], ["Pd", "2a", 0.75, 0.25, 0], ["As", "2b", 0.75, 0.25, 0.5], ["As", "2c", 0.25, 0.25, 0.8599]], "relaxed_in": "r²SCAN", "before_relaxation": {"source": "a guess, made by putting other elements into another crystal's structure, and relaxing or resizing it with learned potentials", "space_group": "P4/nmm", "origin_choice": 2, "cell": {"a": 4.428, "c": 9.754}, "sites": [["La", "2c", 0.25, 0.25, 0.2534], ["Ir", "2c", 0.25, 0.25, 0.6091], ["Pd", "2a", 0.75, 0.25, 0], ["As", "2b", 0.75, 0.25, 0.5], ["As", "2c", 0.25, 0.25, 0.8619]]}}, "notes_on_the_results": {"notes": ["Through its 8 As, La shares faces with 4 La and 5 Ir, edges with 4 La and 4 Pd, and corners with 4 La, 4 Ir and 8 Pd. Through its 5 As, Ir shares faces with 5 La, edges with 4 Ir, and corners with 4 La, 4 Ir (Ir–As–Ir 128°) and 4 Pd. Through its 4 As, Pd shares edges with 4 La and 4 Pd, and corners with 8 La, 4 Ir and 4 Pd (Pd–As–Pd 116°).", "The formation energy is relative to double hcp La, fcc Ir, fcc Pd (ferromagnetic in r²SCAN, unlike the real metal; the moments lower that metal by about 10 meV per Pd atom) and black As (not its usual form).", "The relaxed crystal is itself among the listed phases, one built by analogy with a form of LaRhPdAs₂.", "No lower state came from starting with parallel or opposed spins."]}, "run_times": {"relaxation_and_ground_state": ["The learned potential PET-MAD, first guess at the structure, which DFT may not use (10 atoms): 15 s on 4 vCPUs (AMD EPYC).", "r²SCAN single point, 9 runs (10 atoms): from 8 s (192 k-points, light settings) to 26 s (192 k-points, spin-polarised, light settings) on 4 vCPUs (AMD EPYC), summing to 2.2 min.", "r²SCAN single point, 3 runs (20 atoms, spin-polarised, light settings): from 14 s (98 k-points) to 26 s (96 k-points) on 16 vCPUs (AMD EPYC), summing to 62 s.", "r²SCAN relaxation (10 atoms, 196 k-points, 5 steps): 19 s on 4 vCPUs (AMD EPYC).", "r²SCAN relaxation (10 atoms, 486 k-points, 5 steps): 11 s on 16 vCPUs (AMD EPYC).", "r²SCAN single point with band energies (10 atoms, 256 k-points, bands at 126 k-points): 10 s on 16 vCPUs (AMD EPYC).", "r²SCAN single point with density of states (10 atoms, 147 k-points, 1,176-point k-mesh for the density of states): 13 s on 16 vCPUs (AMD EPYC).", "r²SCAN+SOC single point with density of states (10 atoms, 147 k-points, 1,176-point k-mesh for the density of states): 32 s on 16 vCPUs (AMD EPYC).", "Together these used 45 vCPU-minutes."]}}